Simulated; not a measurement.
{"formula": "C16H19ClFN", "space_group": "P-1", "property": "effective masses", "method": {"name": "r²SCAN+rVV10 without spin–orbit coupling or phonons, as the bare bands' conductivity masses, averaged over each edge's carriers at 300 K", "program": "The DFT code and BoltzTraP2 26.3.1"}, "notes": ["A carrier's mass is the harmonic mean over directions.", "The distance to the next band is the least at one k-point, among the states within 0.1 eV of the edge.", "A density-of-states mass gives the effective density of states at 300 K, and can lie under the conductivity mass where a band isn't parabolic.", "Coordinates of k are in the reciprocal axes of the conventional cell.", "The remaining notes are on the crystal's structure and ground state.", "In a crystal of molecules, the gap in r²SCAN+rVV10 was typically 35 to 45% narrower than by G₀W₀ in our tests."], "structure": {"cell": {"a": 6.679, "b": 9.887, "c": 11.835, "alpha": 111.94, "beta": 90.13, "gamma": 104.13}, "sites": [["C", "2i", 0.0131, 0.1487, 0.3885], ["C", "2i", 0.0419, 0.0739, 0.2668], ["C", "2i", 0.0818, 0.332, 0.9536], ["C", "2i", 0.1073, 0.2596, 0.0312], ["C", "2i", 0.1105, 0.232, 0.6135], ["C", "2i", 0.147, 0.1563, 0.4827], ["C", "2i", 0.2059, 0.0072, 0.239], ["C", "2i", 0.2124, 0.4547, 0.8085], ["C", "2i", 0.2367, 0.4908, 0.6125], ["C", "2i", 0.2366, 0.3623, 0.881], ["C", "2i", 0.2856, 0.2116, 0.0331], ["C", "2i", 0.31, 0.0879, 0.4536], ["C", "2i", 0.34, 0.014, 0.3321], ["C", "2i", 0.3854, 0.6455, 0.6681], ["C", "2i", 0.4166, 0.315, 0.8841], ["C", "2i", 0.4383, 0.2377, 0.9583], ["H", "2i", 0.0469, 0.7547, 0.3789], ["H", "2i", 0.0594, 0.6334, 0.0506], ["H", "2i", -0.0114, 0.2415, 0.0904], ["H", "2i", 0.0647, 0.9335, 0.8057], ["H", "2i", 0.1148, 0.7993, 0.5886], ["H", "2i", 0.0556, 0.4695, 0.8074], ["H", "2i", 0.0757, 0.4972, 0.6103], ["H", "2i", 0.1369, 0.1676, 0.6667], ["H", "2i", 0.2275, 0.9485, 0.1442], ["H", "2i", 0.2719, 0.4369, 0.5188], ["H", "2i", 0.3074, 0.1557, 0.0935], ["H", "2i", 0.3229, 0.5658, 0.8484], ["H", "2i", 0.4034, 0.6943, 0.5987], ["H", "2i", 0.415, 0.0951, 0.5269], ["H", "2i", 0.4095, 0.382, 0.6732], ["H", "2i", 0.4674, 0.9615, 0.3095], ["H", "2i", 0.4224, 0.7997, 0.0398], ["H", "2i", 0.4601, 0.6604, 0.1709], ["H", "2i", 0.4632, 0.3572, 0.299], ["N", "2i", 0.2534, 0.3886, 0.6771], ["Cl", "2i", 0.2938, 0.5946, 0.3499], ["F", "2i", 0.3065, 0.7426, 0.7679]], "relaxed_in": "r²SCAN+rVV10", "starting_structure": "a measured one from the Crystallography Open Database"}, "values": {"electron_mass_mₑ": 5.2, "electron_masses_by_direction_mₑ": {"at 13° from [111]": 2.7, "at 26° from [11−1]": 6.6, "at 8° from [1−10]": 17}, "electron_density_of_states_mass_mₑ": 4.6, "effective_density_of_conduction_states_at_300_K_per_cm3": 2.4e+20, "conduction_bottom_at": "zone-boundary point k = (0.5, 0, 0)", "distance_to_the_next_conduction_band_eV": 0.03, "hole_mass_mₑ": 4.6, "hole_masses_by_direction_mₑ": {"along a": 1.6, "at 10° from [01−1]": 40, "at 22° from [011]": 50}, "hole_density_of_states_mass_mₑ": 8.4, "effective_density_of_valence_states_at_300_K_per_cm3": 6.1e+20, "valence_top_at": "zone-boundary point k = (0.5, −0.5, 0.5)", "distance_to_the_next_valence_band_eV": 0.0}, "ground_state": {"method": "r²SCAN+rVV10", "program": "dft", "energy_above_hull_meV_per_atom": 161, "magnetic_order": "none"}, "notes_on_the_results": {"notes": ["The remaining notes are on the crystal's structure and ground state.", "Its volume ends 8% smaller than in the measured structure from which it began. The calculation leaves out thermal and zero-point expansion."], "on_the_method": {"known_error": "We have no test on crystals of molecules or on bands as narrow as its electrons' and holes', whose masses depend strongly on the functional, and whose real carriers often hop as small polarons."}}, "run_times": {"this_property": ["r²SCAN+rVV10 single point with band energies, 6 runs (76 atoms, 18 k-points): from 8 s (bands at 38 k-points) to 2.5 min (bands at 320 k-points) on 16 vCPUs, summing to 6.3 min.", "BoltzTraP2, band interpolation and Boltzmann transport (76 atoms, 13 bands, 550 irreducible k-points): 6 s on 4 vCPUs (AMD EPYC).", "Together these used 1.7 vCPU-hours."]}}